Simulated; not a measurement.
{"formula": "C12H8N4S4Zn", "space_group": "C2/c", "property": "refractive index and optical absorption", "method": {"name": "r²SCAN+rVV10 by independent particles, moved to HSE06's gap, without excitons, local fields, phonons or spin–orbit coupling", "program": "dft", "known_error": "In our tests on 54 crystals with direct gaps over 1.2 eV, it missed the refractive index measured below the gap by 3% on average, while Abbe numbers were about a quarter too high, and absorption near the edge was often only half the measured."}, "notes": ["Local fields would lower the index and the absorption most for light polarised perpendicular to its chains.", "The onsets share the error of HSE06's gap. In our tests on 150 semiconductors to which it gave 1 to 4 eV, HSE06 missed the measured gap by 0.3 eV on average, and was up to about 1 eV too narrow in ionic ones.", "Coordinates of k are in the reciprocal axes of the conventional cell.", "The remaining notes are on the crystal's structure and ground state.", "The gap in r²SCAN+rVV10 is typically 20 to 30% too narrow, by our tests."], "structure": {"cell": {"a": 15.561, "b": 9.436, "c": 10.971, "beta": 101.77}, "sites": [["Zn", "4e", 0, 0.049, 0.25], ["C", "8f", 0.0349, 0.2836, 0.9348], ["C", "8f", 0.0406, 0.3653, 0.5984], ["C", "8f", 0.0404, 0.1886, 0.0316], ["C", "8f", 0.0969, 0.2504, 0.4371], ["C", "8f", 0.1082, 0.3479, 0.5329], ["C", "8f", 0.1716, 0.1146, 0.7711], ["N", "8f", 0.0236, 0.172, 0.4042], ["N", "8f", 0.1077, 0.0447, 0.7426], ["H", "8f", 0.0895, 0.2942, 0.8882], ["H", "8f", 0.0981, 0.1226, 0.0603], ["H", "8f", 0.1473, 0.2348, 0.3829], ["H", "8f", 0.1681, 0.4096, 0.5558], ["S", "8f", 0.0572, 0.4925, 0.7186], ["S", "8f", 0.2431, 0.2873, 0.1901]], "relaxed_in": "r²SCAN+rVV10", "starting_structure": "a measured one from the Crystallography Open Database"}, "values": {"refractive_index_at_long_wavelengths": 1.87, "electronic_permittivity": 3.48, "refractive_index_at_589_nm": 1.93, "refractive_index_at_589_nm_by_polarisation": {"nearly perpendicular to the ab plane": 1.86, "along b": 1.87, "at 7° from a": 2.05}, "birefringence_at_long_wavelengths": 0.176, "birefringence_at_589_nm": 0.188, "abbe_number": 18, "onset_of_direct_absorption_at_1_per_μm_eV": 3.79, "onset_above_band_gap_eV": 0.04, "onset_of_direct_absorption_at_10_per_μm_eV": 4.48, "direct_absorption_at_589_nm_per_μm": 0, "efficiency_of_an_ideal_solar_cell_0.5_μm_thick_by_direct_absorption_percent": 0.3}, "ground_state": {"method": "r²SCAN+rVV10", "program": "dft", "energy_above_hull_meV_per_atom": 239, "magnetic_order": "none"}, "notes_on_the_results": {"notes": ["Every transition is moved up by 0.80 eV, which makes the least direct gap 3.77 eV, as in HSE06. That is also its band gap, to within 0.02 eV.", "The transition across r²SCAN+rVV10's least direct gap, at the zone-boundary point k = (0.5, 0.5, 0), is weak: its Kane energy 2|p|²/m is 0.02 eV, as a mean over polarisations. The first transition at that point whose mean Kane energy is 1 eV or more lies 0.89 eV higher.", "The polarisations' onsets lie close together: their spread, from where one reaches 1 per μm to where all do, is 0.03 eV.", "Up to 11 eV, the mean ε₂, smoothed, has 5 peaks, of which the lowest in energy and the most prominent are 0.69 at 4.1 eV, 5.5 at 4.8 eV, 6.1 at 6.0 eV and 2.7 at 7.7 eV.", "The remaining notes are on the crystal's structure and ground state.", "Its volume ends 7% smaller than in the measured structure from which it began. The calculation leaves out thermal and zero-point expansion."]}, "run_times": {"this_property": ["HSE06 single point with band energies (58 atoms, 18 k-points, bands at 5 k-points): 73 s on 32 vCPUs (AMD EPYC).", "r²SCAN+rVV10 single point with independent-particle optics, 2 runs (58 atoms, 24 k-points): 53 s (1 k-point for the optics, 89 empty bands) and 5.8 min (170 empty bands) on 16 vCPUs (AMD EPYC).", "Together these used 2.4 vCPU-hours."]}}